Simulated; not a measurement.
{"formula": "C2H12ClNNa2O8P2", "space_group": "P2_1/m", "property": "electric field gradients and quadrupole couplings", "method": {"name": "r²SCAN+rVV10", "program": "dft", "known_error": "In our tests on 74 crystals, 83 quadrupole couplings of various elements lay typically 10% from the measured ones, and within 25% four times in five, though small ones can be far off."}, "notes": ["The gradients are for atoms at rest. Vzz is the tensor's principal value of largest size. A coupling is the size of eQVzz/h, for the isotope's tabulated quadrupole moment Q (Stone, IAEA, INDC(NDS)-0833, 2021). A site's number counts its element's sites in the structure's order.", "Our tests had no ²H, and no ¹⁴N in a molecule. Where water or a CH₃, NH₃ or NH₄ group turns, a measured coupling is an average, and can be far smaller.", "The remaining notes are on the crystal's structure and ground state.", "The gap in r²SCAN+rVV10 is typically 20 to 30% too narrow, by our tests."], "caution": "Some of these results are doubtful; see the notes after them.", "values": {"sites": {"Na1": {"Vzz_1e21_V_per_m2": -0.76, "asymmetry": 0.8, "isotope": "23Na", "quadrupole_coupling_size_MHz": 1.9, "highest_NQR_line_MHz": 1.05}, "Na2": {"Vzz_1e21_V_per_m2": 0.56, "asymmetry": 0.05, "isotope": "23Na", "quadrupole_coupling_size_MHz": 1.42, "highest_NQR_line_MHz": 0.71}, "C1": {"Vzz_1e21_V_per_m2": 3.65, "asymmetry": 0.17}, "C2": {"Vzz_1e21_V_per_m2": 1.54, "asymmetry": 0.16}, "P": {"Vzz_1e21_V_per_m2": 3.72, "asymmetry": 0.72}, "O1": {"Vzz_1e21_V_per_m2": 10.4, "asymmetry": 0.79, "isotope": "17O", "quadrupole_coupling_size_MHz": 6.45, "highest_NQR_line_MHz": 1.76}, "O2": {"Vzz_1e21_V_per_m2": -14.1, "asymmetry": 0.86, "isotope": "17O", "quadrupole_coupling_size_MHz": 8.74, "highest_NQR_line_MHz": 2.36}, "O3": {"Vzz_1e21_V_per_m2": 7.25, "asymmetry": 0.17, "isotope": "17O", "quadrupole_coupling_size_MHz": 4.49, "highest_NQR_line_MHz": 1.34}, "O4": {"Vzz_1e21_V_per_m2": 7.86, "asymmetry": 0.34, "isotope": "17O", "quadrupole_coupling_size_MHz": 4.86, "highest_NQR_line_MHz": 1.43}, "N": {"Vzz_1e21_V_per_m2": 2.9, "asymmetry": 0.0, "isotope": "14N", "quadrupole_coupling_size_MHz": 1.43, "highest_NQR_line_MHz": 1.08}, "H1": {"Vzz_1e21_V_per_m2": 2.77, "asymmetry": 0.03, "isotope": "2H", "quadrupole_coupling_size_MHz": 0.192, "highest_NQR_line_MHz": 0.145}, "H2": {"Vzz_1e21_V_per_m2": 2.39, "asymmetry": 0.04, "isotope": "2H", "quadrupole_coupling_size_MHz": 0.165, "highest_NQR_line_MHz": 0.125}, "H3": {"Vzz_1e21_V_per_m2": 2.5, "asymmetry": 0.07, "isotope": "2H", "quadrupole_coupling_size_MHz": 0.173, "highest_NQR_line_MHz": 0.133}, "H4": {"Vzz_1e21_V_per_m2": 3.98, "asymmetry": 0.1, "isotope": "2H", "quadrupole_coupling_size_MHz": 0.275, "highest_NQR_line_MHz": 0.214}, "H5": {"Vzz_1e21_V_per_m2": 2.76, "asymmetry": 0.05, "isotope": "2H", "quadrupole_coupling_size_MHz": 0.191, "highest_NQR_line_MHz": 0.145}, "H6": {"Vzz_1e21_V_per_m2": 2.06, "asymmetry": 0.15, "isotope": "2H", "quadrupole_coupling_size_MHz": 0.143, "highest_NQR_line_MHz": 0.112}, "H7": {"Vzz_1e21_V_per_m2": 3.62, "asymmetry": 0.14, "isotope": "2H", "quadrupole_coupling_size_MHz": 0.25, "highest_NQR_line_MHz": 0.196}, "Cl": {"Vzz_1e21_V_per_m2": 1.16, "asymmetry": 0.04, "Vzz_axis": "at 21° to the line to its nearest atom, an H", "isotope": "35Cl", "quadrupole_coupling_size_MHz": 2.29, "highest_NQR_line_MHz": 1.14}}}, "structure": {"cell": {"a": 5.454, "b": 10.269, "c": 10.202, "beta": 104.71}, "sites": [["Na", "2a", 0, 0, 0], ["Na", "2e", 0.3293, 0.25, 0.9916], ["C", "2e", 0.2373, 0.25, 0.3669], ["C", "2e", 0.2625, 0.25, 0.52], ["P", "4f", 0.3741, 0.0987, 0.317], ["O", "4f", 0.2025, 0.5102, 0.3581], ["O", "4f", 0.2434, 0.0636, 0.8537], ["O", "4f", 0.3381, 0.0953, 0.1665], ["O", "4f", 0.3546, 0.5885, 0.5992], ["N", "2e", 0.9602, 0.25, 0.296], ["H", "2e", 0.4614, 0.25, 0.5759], ["H", "2e", 0.9253, 0.25, 0.1903], ["H", "4f", 0.1308, 0.6707, 0.6736], ["H", "4f", 0.1241, 0.0577, 0.7655], ["H", "4f", 0.1722, 0.1638, 0.5494], ["H", "4f", 0.265, 0.5429, 0.4558], ["H", "4f", 0.3933, 0.0144, 0.8476], ["Cl", "2e", 0.8106, 0.25, 0.9749]], "relaxed_in": "r²SCAN+rVV10", "starting_structure": "a measured one from the Crystallography Open Database"}, "ground_state": {"method": "r²SCAN+rVV10", "program": "dft", "energy_above_hull_meV_per_atom": 76, "magnetic_order": "none"}, "notes_on_the_results": {"notes": ["By Löwdin's projections, Cl's p orbital along the axis of Vzz holds 1.90 electrons, and the two across it 1.92 each on average. These counts move charge from anions to cations, so they compare only between sites with like neighbours, and to about 0.03 electron. In our tests an imbalance of under 0.2 electron followed the gradient poorly.", "Where the asymmetry is near 1, Vzz's sign and axis say little."]}, "run_times": {"this_property": ["r²SCAN+rVV10 single point with electric field gradients (56 atoms, 72 k-points): 18 s on 16 vCPUs (AMD EPYC).", "r²SCAN+rVV10 single point (56 atoms, 72 k-points): 31 s on 16 vCPUs (AMD EPYC).", "Together these used 13 vCPU-minutes."]}}